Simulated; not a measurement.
{"formula": "SrRuSb2", "space_group": "P4/nmm", "property": "relaxed structure and formation energy", "method": {"name": "r²SCAN+rVV10", "program": "dft"}, "notes": ["A learned potential took the relaxation's first steps, and DFT finished it. No distortion of lower symmetry was looked for, except any that an order of spins or orbitals brings, so the crystal may be unstable against one.", "The values with spin–orbit coupling rest on a further run, with no atom moved. All the others leave it out.", "The hull is built from a list of measured and predicted phases of these elements, in the same method. Most of those were relaxed by a learned potential and then loosely by DFT, which in a few left the potential's cell as it was.", "In our tests the cohesive energies of 22 transition metals missed by 0.4 eV per atom on average, and a compound carries its elements' errors in proportion.", "The states at the Fermi level are averaged over about 0.1 eV.", "A label such as Sb1 counts that element's sites, in the structure's order.", "The formation energy is relative to fcc Sr (ferromagnetic in r²SCAN+rVV10, unlike the real metal; the moments lower that metal by about 8 meV per Sr atom), hcp Ru and rhombohedral Sb.", "Our list of phases has no other structure of this formula, so none was compared."], "structure": {"origin_choice": 2, "cell": {"a": 4.387, "c": 10.895}, "sites": [["Sr", "2c", 0.25, 0.25, 0.253], ["Ru", "2a", 0.75, 0.25, 0], ["Sb", "2b", 0.75, 0.25, 0.5], ["Sb", "2c", 0.25, 0.25, 0.8734]], "relaxed_in": "r²SCAN+rVV10", "before_relaxation": {"source": "a calculated one from the Alexandria database", "space_group": "P4/nmm", "origin_choice": 2, "cell": {"a": 4.428, "c": 10.973}, "sites": [["Sr", "2c", 0.25, 0.25, 0.252], ["Ru", "2a", 0.75, 0.25, 0], ["Sb", "2b", 0.75, 0.25, 0.5], ["Sb", "2c", 0.25, 0.25, 0.8727]]}}, "values": {"formation_energy_eV_per_atom": -0.619, "energy_above_hull_meV_per_atom": 79, "cohesive_energy_eV_per_atom": 4.18, "band_gap_eV": 0.0, "states_at_fermi_level_per_eV_per_atom": 0.39, "unenhanced_sommerfeld_coefficient_mJ_per_K2_per_mol_of_atoms": 0.93, "density_g_per_cm3": 6.85, "volume_Å3_per_atom": 26.21, "magnetic_order": "none", "formation_energy_with_spin_orbit_eV_per_atom": -0.618, "band_gap_with_spin_orbit_eV": 0.0, "states_at_fermi_level_with_spin_orbit_per_eV_per_atom": 0.43, "dimensions_of_bonding": 3, "is_polar": false, "nearest_neighbours_Å": {"Ru–Sb": 2.59, "Sb–Sb": 3.1, "Sr–Sb": 3.39}, "neighbours": {"Sr": "8 Sb (4 at 3.39 and 4 at 3.47 Å) and 4 Ru at 3.52 Å [1 more Sb at 4.14 Å]", "Ru": "4 Sb at 2.59 Å, 4 Ru at 3.10 Å and 4 Sr at 3.52 Å", "Sb1": "4 Sb at 3.10 Å and 4 Sr at 3.47 Å", "Sb2": "4 Ru at 2.59 Å and 4 Sr at 3.39 Å"}, "lowest_mixture_of_other_formulas": [{"formula": "RuSb2", "space_group": "Pnnm", "share_of_atoms": 0.45, "formation_energy_eV_per_atom": -0.296, "structure_is_from": "the Materials Project"}, {"formula": "Sr5Sb4", "space_group": "Cmce", "share_of_atoms": 0.45, "formation_energy_eV_per_atom": -1.254, "structure_is_by_analogy": true}, {"formula": "Ru", "share_of_atoms": 0.1}], "energy_above_that_mixture_meV_per_atom": 79}, "notes_on_the_results": {"notes": ["No moments survive from a start with parallel spins."], "on_the_method": {"known_error": "On compounds with a large volume per atom in our tests, it missed measured formation enthalpies by 0.06 eV per atom and volumes by 1.7% on average. Its competing phases and elements may have used any of our builds. Put on one zero, their energies agreed within 0.13 meV per atom in nine of ten, but about one magnetic run in fifty ended in another state."}}, "run_times": {"relaxation_and_ground_state": ["The learned potential PET-MAD, first guess at the structure, which DFT may not use (8 atoms): 12 s on 4 vCPUs (AMD EPYC).", "r²SCAN+rVV10 single point, 4 runs (8 atoms): from 7 s (144 k-points, light settings) to 19 s (432 k-points) on 4 vCPUs (AMD EPYC), summing to 51 s.", "r²SCAN+rVV10 relaxation (8 atoms, 196 k-points, 6 steps): 11 s on 16 vCPUs (AMD EPYC).", "r²SCAN+rVV10 single point with band energies (8 atoms, 256 k-points, bands at 121 k-points): 7 s on 16 vCPUs (AMD EPYC).", "r²SCAN+rVV10 single point with density of states (8 atoms, 147 k-points, 1,176-point k-mesh for the density of states): 8 s on 16 vCPUs (AMD EPYC).", "r²SCAN+rVV10+SOC single point with density of states (8 atoms, 147 k-points, 1,176-point k-mesh for the density of states): 20 s on 16 vCPUs (AMD EPYC).", "Together these used 16 vCPU-minutes."]}}